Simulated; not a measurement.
{"formula": "Cu2GeF8", "space_group": "C2/m", "property": "a calculation that gave no result", "of": {"calculation": "magnetocrystalline anisotropy", "settings": {"functional": "r2SCAN", "self-consistent": false}}, "method": {"name": "magnetocrystalline anisotropy, for the crystal as relaxed in r²SCAN+U+rVV10 (U = 3 eV on Cu)", "program": "dft"}, "notes": ["The remaining notes are on the crystal's structure and ground state.", "In our tests on five chlorides and bromides, the gap in r²SCAN with a U was up to 1.5 eV too narrow. We have tested no fluoride, whose gap may be several eV too narrow.", "r²SCAN+U+rVV10 can choose the wrong magnetic order, or give one to a crystal that really has none."], "structure": {"cell": {"a": 7.84, "b": 7.089, "c": 4.697, "beta": 103.6}, "sites": [["Cu", "4i", 0.3218, 0, 0.528], ["Ge", "2a", 0, 0, 0], ["F", "4i", 0.1624, 0, 0.7821], ["F", "4i", 0.4439, 0, 0.2352], ["F", "8j", 0.1267, 0.1723, 0.2417]], "relaxed_in": "r²SCAN+U+rVV10 (U = 3 eV on Cu)", "starting_structure": "a calculated one from the Alexandria database"}, "ground_state": {"method": "r²SCAN+U+rVV10", "program": "dft", "energy_above_hull_meV_per_atom": 86, "magnetic_order": "antiferromagnetic"}, "notes_on_the_results": {"notes": ["The anisotropy is not settled, since second variation couldn't be solved, and self-consistent runs alone aren't made for an order of so low a symmetry. The finest k-mesh has 48 points, with a smearing of 0.05 eV."]}, "run_times": {"this_calculation": ["r²SCAN single point with force-theorem magnetic anisotropy, stopped by an error (22 atoms, 48 k-points, spin-polarised): 34 s on 16 vCPUs (AMD EPYC).", "r²SCAN single point (22 atoms, 48 k-points, spin-polarised): 14 s on 16 vCPUs (AMD EPYC).", "pymatgen, Ewald sums of magnetic dipoles: 1 s on 4 vCPUs (AMD EPYC).", "Together these used 13 vCPU-minutes."]}}